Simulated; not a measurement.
{"defect": "a dangling bond on In, backed by two As and one O", "passivant": "OH", "place": "0.5 Å into the InAs from interface 2, the lower cation-terminated (001) face of InAs under Al₂O₃", "stack": "Al₂O₃ on In-terminated InAs(001)", "series": ["one dangling bond's passivants (at H112, a dangling bond on In, backed by two As and one O) in a stack of Al₂O₃ on In-terminated InAs(001), by the passivant", "OH on the dangling bonds in a stack of Al₂O₃ on In-terminated InAs(001)"], "model": "The clean cell has 256 atoms and is 12.2 × 12.2 Å in the plane. It repeats 16 Å of InAs and 13 Å of amorphous Al₂O₃, with no vacuum. The cell is a periodic stack of 16 Å of InAs(001), at its own r²SCAN lattice in the plane, and 13 Å of amorphous Al₂O₃, of about 3.2 g/cm³. The channel's two faces have 34 In–O and 2 In–H bonds. The film has just enough oxygen to close every shell. The learned potentials NEP89 and PET-MAD melted the film and cooled it over about 140 ps, with restraints that kept the faces' chosen bonds, the layers and a small dipole, and kept it from crystallising. It was chosen from several such quenches for a clean gap and a weak field in the channel, in r²SCAN. r²SCAN made and undid 24 defects in it, to let it settle, and relaxed its atoms and its period. A real interface has many local structures, and this is only one model.", "method": "Plane-wave PAW DFT in our DFT code, with waves that fade out about a cutoff of 510 eV and end at 561, the one k-point (¼, ¼, ¼) and 0.01 eV of Gaussian smearing. The meta-GGA r²SCAN and the screened hybrid HSE06 each relaxed all the atoms, at a fixed lattice. The learned potential PET-MAD, which knows no charge, relaxed 11 starts of the bare defect and 52 with the passivant, and proposed their forms. Rough neutral single points, and then the relaxed states' orbitals, suggested which charges could be stable with the Fermi level between about -1.6 and 2.5 eV on HSE06's scale below. No charge past ±4 was tried, nor past ±2 in a cell that differs from the clean one only by an O atom or an added H. r²SCAN relaxed the likeliest forms, and any that were built by rule, with the charge +1, 0 or −1 when bare and 0 with the passivant. In each charge that the passivated one held, it also relaxed any new form among the lowest two that another learned potential found from those forms and 32 or more distortions. For the passivated defect that search had two rounds, whose starts and forms are counted together, repeats included. The second had more and other distortions, and handed up to twice as many forms to r²SCAN. HSE06 relaxed the lowest of them, and further starts. Each charge's lowest state was then solved again with a free spin and a search for lower electronic states. A charge counts only if it stays at the defect, and its periodic images are removed by this study's own solution of Komsa and Pasquarello's model for layered dielectrics. The single points are only of the charges that HSE06 holds. So small a cell can't show a shallow level. A layer's band edges are calculated apart, in the same functional on a k-mesh, and lined up by the potential at its inner atoms. They are the bulk material's, and lack a thin layer's confinement, though a monolayer's are those of the lone sheet. A crystal's have r²SCAN's shift from spin–orbit coupling, which nothing else has, and a glass's lie in the tails of its bands. No energy has vibrations or temperature.", "known_errors": "Against 10 measured activation energies of H₂'s reaction with dangling bonds and of the H's loss, with zero-point terms, HSE06 was 0.35 eV off on average (16% of their size). That missed our marks, but beat predicting no change between like cases. The others' mean misses were: HISS 0.36 eV (17%), r²SCAN 0.39 eV (18%). At the Si and Ge of a channel, its barriers counted from H₂ in the gas were on average 0.33 eV too low (21%), and its energies to free an H atom 0.48 eV too high (18%). Some of the measured barriers count from H₂ dissolved in the oxide, which could move that first error by 0.1 eV (6%) either way. Those are all in Si, SiGe, SiC or SiO₂, and no other material's, passivant's or step's energy was checked. r²SCAN's anharmonic X–H stretches were on average 2.6% from 12 measured ones, some of them on free surfaces. That failed our check, as it did no better between like cases than predicting no change. Against 10 measured levels of dangling bonds at Si and SiC under SiO₂, HSE06 was 0.58 eV off on average (28% of the gap). That failed our check, as it did no better between like cases than predicting no change. On Si its +1/0 levels were on average 0.31 eV too low (28%), and its 0/−1 levels 0.13 eV too high (12%). On SiC those of a C adatom over a second-layer C, which may not be the measured centre, were 2.01 eV too high (62%). Against 46 measured levels of main-group defects in bulk crystals, placed in the middle of such stacks' channels, HSE06 gave a value for 43, and was 0.13 eV off on average (7% of the gap). That missed our marks, but beat predicting no change between like cases. Against 24 measured levels of transition metals placed likewise, HSE06 was 0.18 eV off on average (13% of the gap). That passed our check. Against 9 measured levels in insulators, which are less surely assigned, HSE06 gave a value for 7, and was 0.54 eV off on average (8% of the insulator's calculated gap), mostly too low. That missed our marks, but beat predicting no change between like cases. Against 36 measured valence offsets at insulators, HSE06 was 0.73 eV off on average (36% of their size), mostly too low. That missed our marks, but beat predicting no change between like cases. HSE06's isotropic hyperfine couplings were a median of 22% from 9 measured ones. That missed our marks, but beat predicting no change between like cases. This stack's HSE06 barrier for holes from InAs into amorphous Al₂O₃, as a mean over its interfaces, is 0.59 eV (22%) under the median of 2 laboratories' measurements. This stack's HSE06 barrier for electrons from the valence edge of InAs into amorphous Al₂O₃, as a mean over its interfaces, is 0.10 eV (3%) under the median of 2 laboratories' measurements. A 4×4 k-mesh moved r²SCAN's formation energies of seven defects by up to 0.03 eV (about 1%) in a stack on Si that is 12 Å wide, and a Si vacancy's by 0.18 eV (about 5%) in one of 11 Å. The search for forms had one round unless the method says two, and it can miss a lower one, above all in a glass. After one round, a harder search put some charge over 0.1 eV lower in r²SCAN in 18 of 70 random defects, by 0.55 eV on average (19% of those formation energies) and up to 1.3. After two, a third round did so in 8 of 50 others, by 0.47 eV on average (23% of those formation energies) and up to 1.0. A state with fewer than two unpaired electrons had our DFT code's light search for lower electronic states, and its standard one lowered none of 180 such states. In 139 defects, VASP's r²SCAN levels on the same structures differed by 0.02 eV on average (0.8% of the first layer's HSE06 gap). In 73 cases drawn at random, a wider search from another seed found a passivated form over 0.1 eV lower in r²SCAN for 21, by up to 3.44 eV (74% of its binding energy). In 69 cases, VASP's r²SCAN binding energy on the same structures differed by 0.03 eV on average (0.5%).", "notes": ["The stack was built round an H atom at this site, so a larger passivant may have less room than one that was there as the insulator grew.", "In each charge the search preferred forms in which the passivant stays as a cap on that atom. One with other bonds can be lower.", "In HSE06 the passivant isn't only a cap, as it also bonds to other atoms: in charge 0, Al182. Such a charge's energies aren't those of one bond.", "Bare: In r²SCAN charge +1 lies 0.58 eV lower, by its relaxation alone, once the defect has moved to a site nearby, which isn't counted here.", "Bare: At a level outside the gap of InAs, one of the two charges would in time give its carrier to those bands. It stays at the defect here, since this thin cell's gap is wider or its own atoms hold it.", "With the passivant: No other charge was run, as no form had an orbital at the defect that could take one in that range. This cell can't show a shallow level.", "Bare: In a separate study, in a cell of twice the area, charge −1 didn't stay at the defect or gave no result, so it may be bound only by the small cell."], "conventions": "Edges, levels and orbitals count from each functional's own valence edge of InAs, where that layer comes nearest to the bare defect. A built-in field makes that edge vary with depth, which moves any energy that changes the charge. A binding energy is what it takes to remove the passivant, and a reaction energy is negative where passivation gives energy off. An energy at an edge or at mid-gap has the Fermi level there in InAs, and each defect in its lowest held charge. Atoms keep their numbers in the clean stack, added ones follow those, and z runs across the layers. Each near atom is at its periodic image nearest the defect, so a bond may cross the cell's edge. An IAO charge is an atom's charge in our DFT code's intrinsic atomic orbitals.", "band_edges_eV": {"HSE06": {"InAs": {"valence": 0.0, "conduction": 0.25}, "amorphous Al₂O₃": {"valence": -1.83, "conduction": 3.61}}, "HISS": {"InAs": {"valence": 0.0, "conduction": 0.55}, "amorphous Al₂O₃": {"valence": -2.34, "conduction": 4.17}}, "TASK": {"InAs": {"valence": 0.0, "conduction": 0.57}, "amorphous Al₂O₃": {"valence": -1.36, "conduction": 4.76}}, "r²SCAN": {"InAs": {"valence": 0.0, "conduction": -0.02}, "amorphous Al₂O₃": {"valence": -1.25, "conduction": 3.12}}}, "binding_energy_eV": {"against a free OH radical": {"with both in charge 0": {"HSE06": 3.98, "HISS": 4.26, "r²SCAN": 4.05}, "at the valence edge": {"HSE06": 2.91, "HISS": 3.05, "r²SCAN": 3.25}, "at mid-gap": {"HSE06": 3.03, "HISS": 3.32, "r²SCAN": 3.25}, "at the conduction edge": {"HSE06": 3.16, "HISS": 3.6, "r²SCAN": 3.25}}}, "reaction_energy_at_mid-gap_eV": {"exchanging atoms with O₂ molecules and H₂ molecules": {"HSE06": -2.64, "HISS": -3.09, "r²SCAN": -2.8}, "from H₂O, giving off 1/2 H₂": {"HSE06": -0.03, "HISS": -0.33, "r²SCAN": -0.32}}, "effect on the gap of InAs": {"bare, it has the charge +1 across the gap, as a fixed charge or an ionised donor; with the passivant, it is neutral across the gap": ["HSE06", "HISS"]}, "lowest_held_charges_as_the_Fermi_level_rises_through_that_gap": {"bare": {"HSE06": ["+1"], "HISS": ["+1"], "TASK": ["+1"], "r²SCAN": ["+1"]}, "passivated": {"HSE06": ["0"], "HISS": ["0"], "r²SCAN": ["0"]}}, "charge_transition_levels_eV": {"bare": {"+1/0": {"HSE06": 1.07, "HISS": 1.22, "TASK": 1.01, "r²SCAN": 0.8}, "0/−1": {"HSE06": 1.31, "HISS": 1.55, "TASK": 1.6}}, "passivated": "No deep level was found."}, "agreement_of_the_functionals": {"spread_of_the_binding_energy_at_mid-gap": "0.29 eV, or 10% of HSE06's binding energy", "all_give_the_reaction_with_the_elements_one_sign": true, "all_give_one_effect_on_the_gap": true}, "bare_at_mid-gap_in_HSE06": [{"charge": "+1", "net_spin_moment_mu_B": 0, "atoms": [{"atom": "In8", "bonds_angstrom": {"O103": 2.065, "As16": 2.546, "As13": 2.553}, "bond_angles_degrees": [95.5, 120.7, 126.4], "iao_charge": 0.71, "iao_charge_in_the_clean_stack": 0.56}], "largest_move_of_a_host_atom_angstrom": {"within 5 Å": 0.33, "beyond": 0.18}, "included_correction_for_periodic_images_eV": 0.07}], "passivated_in_HSE06": [{"charge": "0", "net_spin_moment_mu_B": 0, "atoms": [{"atom": "O257", "bonds_angstrom": {"H258": 0.984, "Al182": 1.892, "In8": 2.098}, "bond_angles_degrees": [97.9, 106.0, 156.1], "iao_charge": -0.76}, {"atom": "H258", "bonds_angstrom": {"O257": 0.984}, "iao_charge": 0.38}, {"atom": "In8", "bonds_angstrom": {"O103": 2.094, "O257": 2.098, "As16": 2.562, "As13": 2.599}, "bond_angles_degrees": [98.3, 102.6, 108.5, 109.5, 117.6, 121.4], "iao_charge": 0.79, "iao_charge_in_the_clean_stack": 0.56}, {"atom": "O140", "bonds_angstrom": {"Al178": 1.71, "Al176": 1.825, "Al224": 1.874}, "bond_angles_degrees": [92.2, 96.1, 164.3], "iao_charge": -0.93, "iao_charge_in_the_clean_stack": -0.9}, {"atom": "Al253", "bonds_angstrom": {"O203": 1.754, "O119": 1.788, "O221": 1.832, "O210": 1.834, "O225": 2.171}, "iao_charge": 1.36, "iao_charge_in_the_clean_stack": 1.35}, {"atom": "Al160", "bonds_angstrom": {"O125": 1.72, "O202": 1.764, "O201": 1.781, "O242": 1.789}, "bond_angles_degrees": [87.8, 98.5, 110.7, 113.7, 117.8, 123.3], "iao_charge": 1.33, "iao_charge_in_the_clean_stack": 1.32}, {"atom": "O221", "bonds_angstrom": {"Al241": 1.769, "Al161": 1.821, "Al253": 1.832}, "bond_angles_degrees": [94.1, 129.5, 133.3], "iao_charge": -0.91, "iao_charge_in_the_clean_stack": -0.9}, {"atom": "Al196", "bonds_angstrom": {"O125": 1.848, "O187": 1.862, "O119": 1.863, "O141": 1.916, "O206": 2.082}, "iao_charge": 1.34, "iao_charge_in_the_clean_stack": 1.32}], "new_bonds_angstrom": {"In8–O257": 2.1, "Al156–O198": 2.02, "Al182–O257": 1.89, "O186–Al255": 2.14, "O221–Al253": 1.83, "O257–H258": 0.98}, "broken_bonds_angstrom": {"O140–Al253": 2.75, "Al160–O221": 3.01, "Al196–O221": 2.81, "O198–Al232": 2.92}, "largest_move_of_a_host_atom_angstrom": {"within 5 Å": 0.98, "beyond": 0.86}, "included_correction_for_periodic_images_eV": -0.02, "near_atoms_angstrom": {"O257": [0.47, -0.17, -0.53], "H258": [-0.15, -0.93, -0.41], "In8": [-0.32, 1.09, 0.94], "Al182": [1.66, -0.69, -1.91], "O109": [-1.42, -2.27, -0.26], "As13": [-1.75, -0.54, 2.38], "O103": [-1.18, 2.76, 0.01], "O138": [1.12, -2.4, -1.45], "O242": [2.33, 1.0, -2.06], "O202": [-0.56, 2.13, -2.44], "O165": [-2.0, -0.32, -2.74], "Al139": [-0.48, -3.11, -1.41], "As16": [1.34, 2.33, 2.46], "O218": [0.81, -0.47, -3.56], "Al160": [1.12, 1.99, -2.94], "In5": [-3.14, -2.01, 0.75], "Al248": [-0.12, 3.62, -1.19], "In1": [2.77, -2.74, -0.1], "O105": [3.32, -1.39, -1.68], "Al142": [-0.83, -1.26, -3.73], "O219": [-1.07, -2.9, -3.08], "O201": [1.43, 3.55, -2.14], "Al241": [3.87, 1.78, -1.57], "O125": [1.46, 2.0, -4.63], "O221": [3.87, 3.19, -2.65], "Al161": [2.71, 4.56, -2.91], "O141": [3.28, 0.84, -5.49], "Al196": [3.03, 2.72, -5.28], "O206": [2.31, 4.58, -4.67], "O203": [-5.72, 2.86, -3.0], "Al253": [5.29, 4.07, -3.4], "O210": [4.38, 5.59, -2.91], "O119": [4.72, 3.46, -4.98], "O225": [-5.08, 5.19, -3.14], "O187": [3.35, 3.51, -6.94], "Al178": [-5.05, -5.87, -4.46], "Al176": [4.75, 4.61, -6.31], "O140": [5.98, 5.7, -5.51], "Al224": [-5.14, 5.9, -7.01]}}], "hydrogen's_vibrations_in_r²SCAN": {"charge": "0", "stretches_with_only_that_bond's_atoms_moving_per_cm": [{"bond": "O257–H258", "length_angstrom": 0.99, "with_H": {"harmonic": 3228, "anharmonic_fundamental": 2879}, "with_D": {"harmonic": 2350, "anharmonic_fundamental": 2169}}]}, "higher_forms_with_the_passivant": {"charge 0": {"r²SCAN": [{"eV_higher": 0.17, "net_spin_moment_mu_B": 0, "new_bonds_angstrom": {"In8–O257": 2.1, "Al156–O198": 2.03, "Al182–O257": 1.9, "O186–Al255": 2.13, "O257–H258": 0.99}, "broken_bonds_angstrom": {"Al160–O221": 2.57, "O198–Al232": 2.89}}, {"eV_higher": 0.23, "net_spin_moment_mu_B": 0, "new_bonds_angstrom": {"In8–O257": 2.09, "Al156–O198": 2.02, "Al182–O257": 1.89, "O186–Al255": 2.21, "O221–Al253": 1.84, "O257–H258": 0.99}, "broken_bonds_angstrom": {"O140–Al253": 2.58, "Al160–O221": 3.12, "Al196–O221": 3.05, "O198–Al232": 2.88}}, {"eV_higher": 0.42, "net_spin_moment_mu_B": 0, "new_bonds_angstrom": {"In8–O257": 2.09, "Al156–O198": 2.02, "Al182–O257": 1.94, "O186–Al255": 2.13, "O257–H258": 0.97}, "broken_bonds_angstrom": {"Al160–O221": 2.59, "O198–Al232": 2.9}}]}}, "run_times": ["r²SCAN relaxation in our DFT code, 8 runs (255 to 256 atoms): 126 to 682 s each on 16 vCPUs (AMD EPYC, Intel Xeon).", "search of the defect's forms with the learned potential PET-MAD, 3 runs (255 to 257 atoms): 237 to 313 s each on 16 vCPUs (AMD EPYC, Intel Xeon).", "r²SCAN single point with a search for lower states in our DFT code, 3 runs (255 to 256 atoms): 117 to 173 s each on 32 vCPUs (AMD EPYC, Intel Xeon).", "r²SCAN rough single points on the proposed forms in our DFT code, 4 runs (255 to 257 atoms): 60 to 367 s each on 16 vCPUs (AMD EPYC 9755, Intel Xeon).", "HSE06 relaxation in our DFT code, 2 runs (256 to 257 atoms): 24 to 28 s each on one H100.", "HSE06 single point with a search for lower states in our DFT code (256 atoms): 52 s on one H200.", "HSE06 relaxation in our DFT code, 3 runs (255 atoms): 383 to 928 s each on 32 vCPUs (AMD EPYC).", "HSE06 single point with a search for lower states in our DFT code, 3 runs (255 atoms): 1,191 to 3,770 s each on 32 vCPUs (Intel Xeon).", "HISS single point with a search for lower states in our DFT code, 3 runs (255 atoms): 1,547 to 1,790 s each on 32 vCPUs (AMD EPYC, AMD EPYC 9755).", "HISS single point with a search for lower states in our DFT code (256 atoms): 79 s on one H200.", "TASK single point with a search for lower states in our DFT code, 4 runs (255 to 256 atoms): 122 to 369 s each on 32 vCPUs (AMD EPYC, AMD EPYC 9755, Intel Xeon).", "r²SCAN relaxation in our DFT code, 8 runs (256 to 257 atoms): 15 to 20 s each on one H100.", "relaxations with a learned potential, and not DFT, 2 runs (257 atoms): 10 to 19 s each on one shared H100.", "r²SCAN single point with a search for lower states in our DFT code (257 atoms): 15 s on one H100.", "HSE06 single point with a search for lower states in our DFT code (257 atoms): 51 s on one H100.", "HISS single point with a search for lower states in our DFT code (257 atoms): 66 s on one H100.", "r²SCAN displacements of hydrogen in our DFT code (257 atoms): 684 s on 16 vCPUs (Intel Xeon 6975P-C)."]}